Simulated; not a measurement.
{"property": "formation energy and charge levels of a defect in a 2D semiconductor or insulator", "host": "monolayer SnS (puckered)", "formula": "SnS", "defect": "an adatom of Ti", "symbol": "Ti_ad", "series": ["Adatoms on monolayer SnS, with what is put in changing", "Monolayers with Ti as an adatom, with the host changing"], "method": "Plane-wave PAW DFT in our DFT code, on a free-standing monolayer that repeats only in its plane, with no symmetry and no vibrations. r²SCAN+rVV10 made 155 rough relaxations in a cell of 48 sites at one k-point, from different sites, remade bonds, random moves and net spins, and from the lowest neutral shapes among 120 relaxations in the learned potential PET-MAD and in another. r²SCAN+rVV10 relaxed the lowest few at each charge in the main cell of 100 sites at Γ, and HSE06, which has no dispersion here, relaxed the lowest few of those, and each charge's shape at the next. r²SCAN+rVV10 also tried HSE06's lowest. rev-vdW-DF2 relaxed only r²SCAN+rVV10's lowest, or failing that HSE06's. Each of these three functionals has its own lattice, which is held. Forces were brought under 0.025 eV/Å. The charges from −2 to +2 were tried. The screened hybrid is a single point on HSE06's structure. It is r²SCAN with a share of exact exchange that follows the sheet's calculated screening, from 10% at short range to 100% at long range. Spin–orbit coupling is only in the values that name it, which are single points with any moment along the normal. Each listed charge's lowest state in the main cell was tested by our DFT code's search for lower electronic states. A charged cell is corrected to a lone defect by our own form of the dielectric-slab correction (after Komsa and others, Phys. Rev. X 4, 031044), with r²SCAN+rVV10's static polarisabilities and the far atoms' potentials. The large cell has 196 sites.", "lab_check_and_known_error": "This kind missed its lab check for levels, sites and ionisation energies, and passed it for the type of doping. The levels were measured by tunnelling in Mo and W dichalcogenides on substrates, while these sheets are free, and are themselves uncertain by 0.1 to 0.35 eV. With spin–orbit shifts added, HSE06's one-electron levels missed 21 measured depths by 0.30 eV on average (14% of the gap, against a mark of 10%), mostly by being shallower, and ordered 87% of clearly different pairs rightly. Its charge transition levels missed 12 by 0.29 eV (15%), the screened hybrid's by 0.27 (14%), and both ordered only 55% rightly. HSE06 had the measured type of doping in 24 of 26 cases, and the site, shape or spin in 10 of 14, some of them measured on thicker crystals, and two hosts' ionisation energies missed by 3% on average. Before doubtful measurements were set aside those were 25 of 29, 10 of 15 and, for three hosts, 6%. No formation energy was checked against a measurement. In r²SCAN+rVV10, and mostly in Mo and W dichalcogenides, a cell about twice as large moved formation energies and levels by 0.02 eV on average (under 1% of the mean energy or gap), though a shallow carrier's can move by 0.2. In that functional VASP repeated 49 formation energies to 0.02 eV on average (0.7% of their mean size), and 99 levels to under 0.01 eV (0.3% of the gap). In 59 cases from across this kind, a search with three times the starts found an HSE06 state that was over 0.1 eV lower (4% of a typical gap) at 10 of 195 charges, by up to 0.85 eV, though at none in a Mo or W dichalcogenide.", "definitions": "A defect counts as named while its guests stay near their sites and no other atom leaves its own by most of a bond. Other defects of the same atoms, such as swaps, weren't searched in full. Charge transition levels are thermodynamic, between the lowest shapes and spins found at each charge, and include the weakly screened energy of charging a sheet in vacuum. Of the band gaps, only the screened hybrid's and G₀W₀'s have that energy too, so a level just beyond another method's edge (a negative depth) can be inside a free sheet's gap. The screened hybrid's depths can be a few tenths of an eV too large, as its gap is mostly wider than G₀W₀'s and lacks spin–orbit coupling. A substrate or a dielectric would narrow the gap, and make donors and acceptors shallower. A carrier spreads over the cell if its mean weight on the outer half of the atoms is over 60% of that on all. A charge that is only such a carrier isn't counted, and a method that doesn't hold a charge has no value for its levels. A defect that is positive at mid-gap acts as a donor, and one that is negative as an acceptor, while a neutral one may still be a deep trap. There two charges are given where a level lies within 0.1 eV, and a neutral defect's spread carrier counts as given up. The screening length is 2π times the in-plane polarisability. One-electron levels are Kohn–Sham eigenvalues above that method's valence band, aligned by the far atoms with no charge correction. They're among the ten bands on either side of the last filled one, less those that spread over the cell. Without spin or spin–orbit coupling each holds two electrons. HSE06's solid reservoirs have r²SCAN+rVV10's cells, which are scaled to its own minimum unless they hold layers, chains or molecules. In a limit that is rich in one of the host's elements, the monolayer sets the other's, and no further compound is considered. A method in which the monolayer is unstable against its elements has no such limits. Heights count from the bent sheet, and nearest atoms are in Å from the defect's middle, with z along the normal. Moments are Hirshfeld's. A small v is a vacancy.", "notes": ["In HSE06 and r²SCAN+rVV10 neutral Ti_ad is metastable, since the same atoms are lower as another defect, which is described at the end. No barrier between them was calculated, and no other neutral value is of that form.", "Ti_ad(+2) fits the model of its charge poorly, so its correction is less sure.", "Ti_ad(-1) bends or strains the whole cell, so its energy depends on the cell's size.", "Ti_ad(-2) bends or strains the whole cell, so its energy depends on the cell's size.", "Ti_ad(-2) fits the model of its charge poorly, so its correction is less sure.", "At the charge -1 the atoms ended as another defect than HSE06's, or didn't settle, in r²SCAN+rVV10, rev-vdW-DF2, r²SCAN+rVV10 with spin–orbit coupling and r²SCAN+rVV10 in the large cell, so those values are left out.", "The charge +3 wasn't tried, and may be stable too.", "In the screened hybrid the charge +1 is stable over less than 0.15 eV, which is within the method's error.", "In the screened hybrid the charge -2 isn't listed as stable, since it's the lowest only at Fermi levels where the perfect sheet itself traps carriers, or within 0.05 eV of those."], "host_values": {"lattice_constants_Å": {"HSE06": [3.965, 4.439], "r²SCAN+rVV10": [3.959, 4.353], "rev-vdW-DF2": [4.053, 4.243]}, "bonds_in_HSE06_Å": {"Sn–S": [2.57, 2.66]}, "band_gap_eV": {"HSE06": 2.23, "screened hybrid": 3.08, "r²SCAN+rVV10": 1.87, "rev-vdW-DF2": 1.51, "r²SCAN+rVV10 with spin–orbit coupling": 1.79, "G₀W₀ from r²SCAN, on HSE06's structure": 3.07}, "valence_band_from_the_vacuum_eV": {"HSE06": -5.21, "screened hybrid": -5.67, "r²SCAN+rVV10": -4.95, "rev-vdW-DF2": -4.79, "r²SCAN+rVV10 with spin–orbit coupling": -4.96}, "static_screening_length_in_r²SCAN+rVV10_Å": 79.6, "carriers_trapped_by_the_perfect_sheet": {"about": "In the same cells and methods, the sheet with no defect was searched for a pair of holes or of electrons that traps itself, from joined atoms and broken bonds, and in HSE06 for a single carrier, from a few distortions. A positive depth means that they are lower trapped than in the band, and a negative one that the state is metastable. No barrier to trapping was calculated, and none of this was checked against a measurement.", "states": [{"carriers": "an electron", "structure_in_HSE06": "Of the host's atoms, these have drawn together: S–Sn from 3.37 to 2.67 Å. Of the host's atoms, these have drawn apart: S–Sn from 2.66 to 3.12 Å, S–Sn from 2.66 to 3.15 Å and S–Sn from 2.66 to 3.26 Å. The sheet bends by 0.3 Å across the cell. The largest moment is 0.31 μB, on Sn.", "transition": "(0/-1)", "below_the_conduction_band_eV": {"HSE06": -0.44, "screened hybrid": -0.01}}, {"carriers": "two electrons", "structure_in_HSE06": "Of the host's atoms, these have drawn together: S–Sn from 3.37 to 2.61 Å, S–Sn from 3.37 to 2.69 Å, S–Sn from 3.37 to 2.75 Å and Sn–Sn from 4.16 to 3.01 Å. Of the host's atoms, these have drawn apart: S–Sn from 2.66 to 3.18 Å, S–Sn from 2.66 to 3.24 Å and S–Sn from 2.66 to 3.52 Å. The sheet bends by 0.4 Å across the cell.", "transition": "(0/-2)", "below_the_conduction_band_eV": {"HSE06": -0.16, "screened hybrid": 0.28, "r²SCAN+rVV10": -0.3}}, {"carriers": "a hole", "structure_in_HSE06": "No bond is made or broken. The sheet bends by 0.2 Å across the cell. The largest moment is 0.32 μB, on Sn.", "transition": "(+1/0)", "above_the_valence_band_eV": {"HSE06": -0.15, "screened hybrid": 0.23}}, {"carriers": "two holes", "structure_in_HSE06": "Of the host's atoms, these have drawn together: S–Sn from 3.37 to 2.60 Å (×2). Of the host's atoms, these have drawn apart: S–Sn from 2.66 to 3.47 Å (×2). The sheet bends by 0.5 Å across the cell.", "transition": "(+2/0)", "above_the_valence_band_eV": {"HSE06": -0.08, "screened hybrid": 0.26, "r²SCAN+rVV10": -0.36}}]}, "formation_energy_eV_per_formula_unit": {"HSE06": -0.82, "r²SCAN+rVV10": -0.77, "rev-vdW-DF2": -0.83}}, "formation_energy_when_neutral_eV": {"caution": "Some of these results are doubtful; see the notes after them.", "from hcp Ti": {"HSE06": 1.55, "r²SCAN+rVV10": 2.08, "rev-vdW-DF2": 2.26, "r²SCAN+rVV10 in the large cell": 2.18}, "notes_on_the_results": {"caution": ["At the charge 0 the same atoms were 1.2 eV lower as another defect, in HSE06, which isn't counted. The defect bends or strains the whole cell, so its energies depend on the cell's size, and a substrate would change them."]}}, "energy_released_as_the_free_neutral_atom_joins_the_sheet_eV": {"HSE06": 2.54, "r²SCAN+rVV10": 2.8, "rev-vdW-DF2": 3.15, "r²SCAN+rVV10 in the large cell": 2.69}, "agreement_of_the_methods": "HSE06, r²SCAN+rVV10 and rev-vdW-DF2 agree on the sign of the formation energy from the elements, and span 0.71 eV, or 31% of the largest. HSE06 and screened hybrid agree on its charge at mid-gap, though a level lies close to there. From the vacuum, the 4 functionals' (+2/+1) levels span 0.40 eV, or 18% of HSE06's gap. From the vacuum, the 4 functionals' (+1/0) levels span 0.35 eV, or 16% of HSE06's gap. From the vacuum, the 2 functionals' (0/-1) levels span 0.12 eV, or 5% of HSE06's gap. From the vacuum, the 2 functionals' (-1/-2) levels span 0.09 eV, or 4% of HSE06's gap. From the vacuum, the 2 functionals' (+1/-1) levels span 0.11 eV, or 5% of HSE06's gap.", "states": [{"charge": 2, "method": "HSE06", "net_spin_μB": 2, "structure": "One Ti lies 0.67 Å beyond the sheet's outer plane of atoms, bridging two atoms, with 2 S at 2.41 Å and 2 Sn at 2.88 and 2.90 Å. Of the host's atoms, these have drawn together: S–Sn from 3.37 to 2.56 Å and S–Sn from 3.37 to 2.58 Å. Of the host's atoms, these have drawn apart: S–Sn from 2.66 to 3.48 Å and S–Sn from 2.66 to 3.54 Å.", "largest_moments_μB": ["Ti 1.78"], "Bader_charges_e": ["Ti +1.29"], "charge_correction_eV": 2.14, "nearest_atoms": ["Ti 0.00 0.00 2.14", "S 2.18 0.06 1.15", "S -2.23 0.00 1.22", "Sn -0.01 2.76 1.31", "Sn 0.00 -2.78 1.33", "S 0.00 -2.11 -1.10"]}, {"charge": 1, "method": "HSE06", "net_spin_μB": 1, "structure": "One Sn lies 0.34 Å inwards and 0.96 Å sideways from a site of Sn, with 3 S at 2.49, 2.60 and 2.68 Å and 1 Ti at 2.89 Å. From it, that site's other neighbours are 1 S at 3.40 Å. One S lies 1.44 Å outwards and 0.46 Å sideways from a site of S, with 1 Ti at 2.24 Å and 1 Sn at 2.60 Å. From it, that site's other neighbours are 1 Sn at 3.83 Å. One Ti lies 0.17 Å beyond the sheet's outer plane of atoms, bridging two atoms, with 2 S at 2.24 and 2.46 Å and 3 Sn at 2.86, 2.89 and 3.03 Å. Those two sites are 2.66 Å apart. The sheet bends by 0.3 Å across the cell.", "largest_moments_μB": ["Ti 1.03", "Sn -0.08", "Sn 0.05"], "Bader_charges_e": ["Sn +0.92", "S -1.09", "Ti +1.30"], "charge_correction_eV": 0.48, "nearest_atoms": ["Sn 1.15 2.05 1.05", "S -1.20 -0.65 2.64", "Ti 0.79 -0.76 1.61", "Sn -0.51 -1.01 -1.11", "S 3.17 -0.68 1.01", "S 1.22 1.87 -1.42", "Sn -2.90 1.18 1.95", "S -0.64 3.94 0.99", "S 3.11 3.87 0.94", "Sn 1.23 -3.53 1.04", "Sn -2.65 -3.36 1.73", "S -2.56 -2.71 -0.72", "S -2.65 1.51 -0.65", "Sn -0.97 3.38 -1.54", "Sn 3.31 3.53 -1.65", "S -4.75 -0.63 1.38", "Sn 1.24 5.84 1.31", "S 1.30 -3.09 -1.42", "Sn 5.15 1.17 1.36"], "next_states_found": [{"higher_by_eV": {"HSE06": 0.04}, "net_spin_μB": 1, "structure": "One Sn lies 0.43 Å inwards and 0.99 Å sideways from a site of Sn, with 3 S at 2.47, 2.50 and 2.59 Å and 1 Ti at 2.85 Å. From it, that site's other neighbours are 2 S at 3.56 and 3.72 Å. One Ti lies 0.07 Å beyond the sheet's outer plane of atoms, bridging two atoms, with 2 S at 2.29 and 2.36 Å and 4 Sn at 2.84 (×2), 3.02 and 3.41 Å. Of the host's atoms, these have drawn together: S–Sn from 3.37 to 2.66 Å, S–Sn from 3.37 to 2.69 Å, S–Sn from 3.37 to 2.71 Å (×2), S–Sn from 3.37 to 2.72 Å and S–Sn from 3.37 to 2.73 Å, among others. Of the host's atoms, these have drawn apart: S–Sn from 2.66 to 3.12 Å, S–Sn from 2.66 to 3.20 Å (×2), S–Sn from 2.66 to 3.26 Å, S–Sn from 2.66 to 3.27 Å and S–Sn from 2.66 to 3.28 Å, among others. The sheet bends by 0.3 Å across the cell."}]}, {"charge": 0, "method": "HSE06", "net_spin_μB": 2, "structure": "One Sn lies 0.42 Å inwards and 0.96 Å sideways from a site of Sn, with 3 S at 2.48, 2.51 and 2.62 Å and 1 Ti at 2.80 Å. From it, that site's other neighbours are 2 S at 3.71 and 3.73 Å. One Ti lies 0.12 Å beyond the sheet's outer plane of atoms, bridging two atoms, with 2 S at 2.42 Å and 4 Sn at 2.80 (×2), 3.13 and 3.36 Å. Of the host's atoms, these have drawn together: S–Sn from 3.37 to 2.67 Å, S–Sn from 3.37 to 2.68 Å, S–Sn from 3.37 to 2.69 Å, S–Sn from 3.37 to 2.70 Å and S–Sn from 3.37 to 2.71 Å (×3), among others. Of the host's atoms, these have drawn apart: S–Sn from 2.66 to 3.20 Å, S–Sn from 2.66 to 3.22 Å, S–Sn from 2.66 to 3.23 Å, S–Sn from 2.66 to 3.27 Å and S–Sn from 2.66 to 3.28 Å, among others. The sheet bends by 0.3 Å across the cell.", "largest_moments_μB": ["Ti 1.67", "Sn 0.09", "Sn 0.07", "S 0.05"], "Bader_charges_e": ["Sn +0.88", "Ti +1.15"], "nearest_atoms": ["Sn 0.07 1.37 0.79", "Ti -0.07 -1.37 1.38", "S -2.47 -1.32 1.14", "S 2.29 -1.63 0.89", "S 0.19 1.22 -1.69", "S -1.81 3.04 0.86", "S 1.88 3.26 0.72", "Sn -0.29 -4.13 0.88", "Sn 1.12 -1.40 -1.51", "Sn -1.95 -1.77 -1.37", "Sn 2.18 2.89 -1.87", "Sn -0.06 5.09 1.20", "Sn -2.33 3.03 -1.68"], "next_states_found": [{"higher_by_eV": {"HSE06": 0.07}, "net_spin_μB": 2, "structure": "One S lies 2.05 Å outwards and 0.76 Å sideways from a site of S, with 1 Ti at 2.20 Å and 1 Sn at 2.84 Å. From it, that site's other neighbours are 3 Sn at 3.14 and 4.36 (×2) Å. One Ti lies 0.59 Å outwards and 1.35 Å sideways from a site of S, with 2 S at 2.20 and 2.51 Å and 4 Sn at 2.82, 2.94, 3.02 and 3.25 Å. Around a taken site of S, Sn–Sn has closed from 3.96 to 3.38 Å and Sn–Sn has closed from 4.16 to 3.60 Å. Of the host's atoms, these have drawn together: S–Sn from 3.37 to 2.65 Å (×2), S–Sn from 3.37 to 2.66 Å (×2), S–Sn from 3.37 to 2.67 Å (×2), S–Sn from 3.37 to 2.68 Å (×2) and S–Sn from 3.37 to 2.69 Å, among others. Of the host's atoms, these have drawn apart: S–Sn from 2.66 to 3.27 Å, S–Sn from 2.66 to 3.31 Å, S–Sn from 2.66 to 3.32 Å, S–Sn from 2.66 to 3.33 Å and S–Sn from 2.66 to 3.34 Å, among others. The sheet bends by 0.3 Å across the cell."}, {"higher_by_eV": {"HSE06": 0.28}, "net_spin_μB": 2, "structure": "One Sn lies 1.37 Å sideways from a site of Sn, with 2 S at 2.65 and 2.69 Å, 1 Sn at 3.09 Å and 1 Ti at 3.47 Å. From it, that site's other neighbours are 1 S at 4.18 Å. One Sn lies 0.43 Å inwards and 1.02 Å sideways from a site of Sn, with 3 S at 2.49 and 2.58 (×2) Å and 1 Ti at 2.90 Å. From it, that site's other neighbours are 1 S at 3.43 Å. One S lies 2.39 Å outwards and 0.26 Å sideways from a site of S, with 1 Ti at 2.24 Å and 1 Sn at 2.59 Å. From it, that site's other neighbours are 1 Sn at 4.10 Å. One Ti lies 0.30 Å beyond the sheet's outer plane of atoms, bridging two atoms, with 2 S at 2.24 and 2.43 Å and 5 Sn at 2.90 (×2), 2.92, 3.33 and 3.47 Å. Of the host's atoms, these have drawn together: S–Sn from 3.37 to 2.80 Å and Sn–Sn from 4.16 to 3.09 Å. Of the host's atoms, these have drawn apart: S–Sn from 2.57 to 3.51 Å and S–Sn from 2.66 to 3.81 Å. The sheet bends by 0.6 Å across the cell."}]}, {"charge": -1, "method": "HSE06", "net_spin_μB": 1, "structure": "One Sn lies 0.77 Å outwards and 1.37 Å sideways from a site of Sn, with 2 S at 2.62 and 2.67 Å, 1 Sn at 3.01 Å and 1 Ti at 3.04 Å. From it, that site's other neighbours are 1 S at 4.33 Å. One S lies 1.42 Å outwards and 0.72 Å sideways from a site of S, with 1 Ti at 2.30 Å and 2 Sn at 2.53 and 2.90 Å. From it, that site's other neighbours are 1 Sn at 3.91 Å. One Ti lies 1.18 Å from the sheet's middle plane, in a hollow, with 3 S at 2.30 and 2.52 (×2) Å and 4 Sn at 2.95, 2.99, 3.04 and 3.34 Å. Those two sites are 2.66 Å apart. Of the host's atoms, these have drawn apart: S–Sn from 2.66 to 3.66 Å. The sheet bends by 0.7 Å across the cell.", "largest_moments_μB": ["Ti 0.95"], "Bader_charges_e": ["Sn +0.43", "S -1.10", "Ti +1.34"], "charge_correction_eV": 0.56, "nearest_atoms": ["Sn 0.44 2.12 2.67", "S -1.15 -1.52 2.77", "Ti 0.54 -0.67 1.47", "S 1.01 1.44 0.15", "Sn -0.76 -1.29 -1.11", "S 3.01 -1.07 1.28", "Sn -2.24 0.76 2.66", "S -0.87 3.98 1.37", "S -2.73 1.09 0.08", "Sn -2.88 -3.63 1.80", "Sn 1.01 -3.59 1.03", "S -2.74 -2.98 -0.66", "S 3.14 3.89 1.45", "Sn -0.99 2.71 -0.92", "Sn 2.93 3.09 -0.94", "Sn 3.02 -1.33 -1.31", "Sn 1.19 5.71 1.65", "Sn 4.90 0.79 1.69", "S 1.16 -3.28 -1.46"], "next_states_found": [{"higher_by_eV": {"HSE06": 0.45}, "net_spin_μB": 1, "structure": "One Sn lies 0.09 Å beyond the sheet's outer plane of atoms, with 2 S at 2.69 and 2.76 Å, 1 Sn at 2.98 Å and 1 Ti at 3.36 Å. One Sn lies 0.52 Å inwards and 0.98 Å sideways from a site of Sn, with 3 S at 2.47, 2.56 and 2.67 Å and 1 Ti at 2.89 Å. From it, that site's other neighbours are 1 S at 3.49 Å. One S lies 2.14 Å outwards and 0.13 Å sideways from a site of S, with 1 Ti at 2.23 Å and 1 Sn at 2.62 Å. From it, that site's other neighbours are 1 Sn at 4.17 Å. One Ti lies 0.13 Å beyond the sheet's outer plane of atoms, bridging two atoms, with 2 S at 2.23 and 2.42 Å and 5 Sn at 2.89 (×2), 3.02, 3.32 and 3.36 Å. A site of Sn is empty, and around it S–S is 3.89, 4.05 and 4.22 Å, against 3.66 and 3.96 Å in the perfect sheet. Of the host's atoms, these have drawn together: S–Sn from 3.37 to 2.76 Å and Sn–Sn from 4.16 to 3.09 Å. Of the host's atoms, these have drawn apart: S–Sn from 2.57 to 3.49 Å and S–Sn from 2.66 to 3.77 Å. The sheet bends by 0.6 Å across the cell."}, {"higher_by_eV": {"HSE06": 0.57}, "net_spin_μB": 3, "structure": "One Sn lies 0.67 Å outwards and 0.89 Å sideways from a site of Sn, with 2 S at 2.57 and 2.67 Å, 1 Sn at 3.14 Å and 1 Ti at 3.17 Å. From it, that site's other neighbours are 1 S at 4.03 Å. One Sn lies 0.34 Å outwards and 1.09 Å sideways from a site of Sn, with 2 S at 2.60 and 2.74 Å, 1 Ti at 2.86 Å and 1 Sn at 3.14 Å. From it, that site's other neighbours are 1 S at 3.73 Å. One S lies 1.74 Å outwards and 0.84 Å sideways from a site of S, with 1 Ti at 2.35 Å and 2 Sn at 2.57 and 2.72 Å. From it, that site's other neighbours are 1 Sn at 3.92 Å. One Ti lies 0.22 Å beyond the sheet's outer plane of atoms, bridging two atoms, with 2 S at 2.35 and 2.51 Å and 4 Sn at 2.86, 2.88, 2.98 and 3.17 Å. Of the host's atoms, these have drawn together: S–Sn from 3.37 to 2.65 Å, S–Sn from 3.37 to 2.66 Å (×2), S–Sn from 3.37 to 2.68 Å (×2), S–Sn from 3.37 to 2.69 Å (×3) and S–Sn from 3.37 to 2.75 Å. Of the host's atoms, these have drawn apart: S–Sn from 2.66 to 3.19 Å, S–Sn from 2.66 to 3.22 Å, S–Sn from 2.66 to 3.25 Å, S–Sn from 2.66 to 3.30 Å (×2) and S–Sn from 2.66 to 3.35 Å, among others. The sheet bends by 0.5 Å across the cell."}]}, {"charge": -2, "method": "HSE06", "net_spin_μB": 2, "structure": "One Sn lies 0.84 Å outwards and 0.81 Å sideways from a site of Sn, with 2 S at 2.53 and 2.66 Å, 1 Sn at 3.02 Å and 1 Ti at 3.25 Å. From it, that site's other neighbours are 1 S at 3.88 Å. One Sn lies 0.93 Å outwards and 1.12 Å sideways from a site of Sn, with 2 S at 2.74 and 2.88 Å, 1 Ti at 2.87 Å and 1 Sn at 3.02 Å. From it, that site's other neighbours are 1 S at 4.25 Å. One S lies 1.59 Å outwards and 0.76 Å sideways from a site of S, with 1 Ti at 2.32 Å and 1 Sn at 2.53 Å. From it, that site's other neighbours are 1 Sn at 3.95 Å. One Ti lies 1.40 Å from the sheet's middle plane, with 3 S at 2.32 and 2.56 (×2) Å and 4 Sn at 2.87, 2.93, 2.99 and 3.25 Å. The sheet bends by 0.8 Å across the cell.", "largest_moments_μB": ["Ti 1.22", "Sn 0.35", "Sn 0.06"], "Bader_charges_e": ["Sn +0.57", "Sn +0.20", "S -1.11", "Ti +1.31"], "charge_correction_eV": 2.24, "nearest_atoms": ["Sn -1.42 0.58 2.92", "Sn 1.37 1.75 2.91", "S -0.48 -1.77 3.03", "Ti 1.24 -0.88 1.76", "S -2.02 0.78 0.34", "S 1.67 1.14 0.25", "Sn -0.03 -1.47 -0.88", "S 3.71 -1.39 1.25", "S -0.21 3.69 1.49", "Sn 1.61 -3.70 1.03", "Sn -2.20 -3.84 1.86", "S -4.41 -1.56 1.68", "Sn -3.89 2.54 -0.54", "S -2.07 -3.14 -0.59", "S 3.78 3.65 1.50", "Sn -0.33 2.39 -0.79", "S -4.16 3.53 1.78", "Sn 3.53 2.77 -0.86", "Sn -4.07 -1.46 -0.84", "Sn 5.50 0.45 1.79", "Sn 1.79 5.41 1.71"], "next_states_found": [{"higher_by_eV": {"HSE06": 0.22}, "net_spin_μB": 2, "structure": "One Sn lies 0.06 Å outwards and 1.32 Å sideways from a site of Sn, with 2 S at 2.64 and 2.74 Å, 1 Sn at 3.02 Å and 1 Ti at 3.30 Å. From it, that site's other neighbours are 1 S at 4.20 Å. One Sn lies 0.44 Å inwards and 0.94 Å sideways from a site of Sn, with 2 S at 2.47 and 2.55 Å and 1 Ti at 2.77 Å. From it, that site's other neighbours are 1 S at 3.62 Å. One S lies 1.77 Å outwards and 0.74 Å sideways from a site of S, with 1 Ti at 2.40 Å and 2 Sn at 2.57 and 2.77 Å. From it, that site's other neighbours are 1 Sn at 3.98 Å. One Ti lies 0.06 Å beyond the sheet's outer plane of atoms, bridging two atoms, with 2 S at 2.40 and 2.47 Å and 5 Sn at 2.77, 2.85, 2.97, 3.27 and 3.30 Å. Around a taken site of S, Sn–Sn has closed from 4.16 to 3.22 Å. Of the host's atoms, these have drawn together: S–Sn from 3.37 to 2.73 Å. Of the host's atoms, these have drawn apart: S–Sn from 2.57 to 3.72 Å and S–Sn from 2.66 to 3.82 Å. The sheet bends by 0.6 Å across the cell."}, {"higher_by_eV": {"HSE06": 0.32}, "net_spin_μB": 2, "structure": "One Sn lies 0.33 Å outwards and 1.20 Å sideways from a site of Sn, with 2 S at 2.63 and 2.68 Å, 1 Sn at 3.15 Å and 1 Ti at 3.22 Å. From it, that site's other neighbours are 1 S at 4.25 Å. One Sn lies 1.04 Å inwards and 0.44 Å sideways from a site of Sn, with 1 S at 2.45 Å, 1 Ti at 2.62 Å and 2 Sn at 3.15 and 3.32 Å. From it, that site's other neighbours are 1 S at 3.70 Å. One S lies 1.59 Å outwards and 0.57 Å sideways from a site of S, with 1 Ti at 2.38 Å and 2 Sn at 2.63 and 2.69 Å. From it, that site's other neighbours are 1 Sn at 4.12 Å. One Ti lies 1.44 Å from the sheet's middle plane, with 2 S at 2.38 and 2.51 Å and 5 Sn at 2.62, 2.79, 3.13, 3.19 and 3.22 Å. Of the host's atoms, these have drawn together: S–Sn from 3.37 to 2.59 Å, S–Sn from 3.37 to 2.64 Å, S–Sn from 3.37 to 2.66 Å, S–Sn from 3.37 to 2.67 Å (×2) and S–Sn from 3.37 to 2.70 Å (×2), among others. Of the host's atoms, these have drawn apart: S–Sn from 2.66 to 3.16 Å, S–Sn from 2.66 to 3.20 Å (×2), S–Sn from 2.66 to 3.22 Å, S–Sn from 2.66 to 3.23 Å and S–Sn from 2.66 to 3.26 Å, among others. The sheet bends by 0.7 Å across the cell."}]}], "lowest_neutral_shapes_of_the_search": [{"method": "r²SCAN+rVV10, roughly, in the small cell", "above_the_lowest_eV": 0.0, "net_spin_μB": 2, "structure": "One Ti lies 0.29 Å beyond the sheet's outer plane of atoms, with 2 S at 2.40 and 2.42 Å and 3 Sn at 2.66, 2.88 and 3.04 Å. Of the host's atoms, these have drawn together: S–Sn from 3.31 to 2.59 Å, S–Sn from 3.31 to 2.65 Å, S–Sn from 3.31 to 2.67 Å, S–Sn from 3.31 to 2.70 Å and S–Sn from 3.31 to 2.71 Å. Of the host's atoms, these have drawn apart: S–Sn from 2.67 to 3.22 Å, S–Sn from 2.67 to 3.46 Å, S–Sn from 2.67 to 3.56 Å, S–Sn from 2.67 to 3.60 Å and S–Sn from 2.67 to 3.84 Å. The sheet bends by 0.3 Å across the cell."}, {"method": "r²SCAN+rVV10, roughly, in the small cell", "above_the_lowest_eV": 0.08, "net_spin_μB": 2, "structure": "One Sn lies 0.50 Å inwards and 0.92 Å sideways from a site of Sn, with 2 S at 2.67 and 2.75 Å, 1 Ti at 3.01 Å and 1 Sn at 3.27 Å. From it, that site's other neighbours are 2 S at 3.35 and 3.76 Å. One S lies 1.14 Å outwards and 0.89 Å sideways from a site of S, with 1 Ti at 2.36 Å and 2 Sn at 2.59 and 2.62 Å. From it, that site's other neighbours are 1 Sn at 4.02 Å. One Ti lies 0.35 Å beyond the sheet's outer plane of atoms, with 2 S at 2.36 and 2.46 Å and 3 Sn at 2.69, 2.81 and 3.01 Å. Those two sites are 2.57 Å apart. Of the host's atoms, these have drawn together: S–Sn from 3.31 to 2.53 Å, S–Sn from 3.31 to 2.64 Å, S–Sn from 3.31 to 2.67 Å and S–Sn from 3.31 to 2.71 Å. Of the host's atoms, these have drawn apart: S–Sn from 2.67 to 3.30 Å, S–Sn from 2.67 to 3.57 Å and S–Sn from 2.67 to 3.62 Å. The sheet bends by 0.2 Å across the cell."}, {"method": "r²SCAN+rVV10, roughly, in the small cell", "above_the_lowest_eV": 0.1, "net_spin_μB": 2, "structure": "One Ti lies 0.23 Å beyond the sheet's outer plane of atoms, bridging two atoms, with 2 S at 2.38 and 2.40 Å and 4 Sn at 2.75, 2.83, 3.05 and 3.34 Å. Of the host's atoms, these have drawn together: S–Sn from 3.31 to 2.57 Å, S–Sn from 3.31 to 2.64 Å, S–Sn from 3.31 to 2.80 Å and Sn–Sn from 3.96 to 3.13 Å. Of the host's atoms, these have drawn apart: S–Sn from 2.67 to 3.58 Å, S–Sn from 2.67 to 3.71 Å and S–Sn from 2.67 to 3.73 Å."}, {"method": "r²SCAN+rVV10, roughly, in the small cell", "above_the_lowest_eV": 0.12, "net_spin_μB": 2, "structure": "One Ti lies 0.37 Å beyond the sheet's outer plane of atoms, with 2 S at 2.41 and 2.46 Å and 3 Sn at 2.69, 2.81 and 2.96 Å. Of the host's atoms, these have drawn together: S–Sn from 3.31 to 2.51 Å, S–Sn from 3.31 to 2.65 Å, S–Sn from 3.31 to 2.66 Å, S–Sn from 3.31 to 2.71 Å and S–Sn from 3.31 to 2.80 Å. Of the host's atoms, these have drawn apart: S–Sn from 2.67 to 3.18 Å, S–Sn from 2.67 to 3.31 Å, S–Sn from 2.67 to 3.54 Å and S–Sn from 2.67 to 3.70 Å. The sheet bends by 0.3 Å across the cell."}], "the_same_neutral_atoms_as_another_defect": {"lower_by_eV": {"HSE06": 1.2, "r²SCAN+rVV10": 1.35}, "method": "HSE06", "net_spin_μB": 2, "structure": "One Sn lies 1.32 Å outwards and 1.24 Å sideways from a site of Sn, with 2 S at 2.58 and 2.61 Å, 1 Sn at 2.94 Å and 1 Ti at 3.20 Å. From it, that site's other neighbours are 1 S at 5.07 Å. One Ti lies 0.84 Å inwards and 0.84 Å sideways from a site of Sn, with 5 S at 2.28, 2.50 (×2), 2.52 and 2.56 Å and 3 Sn at 3.20, 3.43 and 3.45 Å. Around a taken site of Sn, S–S has closed from 3.96 to 3.48 Å. Of the host's atoms, these have drawn together: S–Sn from 3.37 to 2.75 Å, S–Sn from 3.37 to 2.77 Å and Sn–Sn from 3.96 to 3.05 Å. Of the host's atoms, these have drawn apart: S–Sn from 2.66 to 3.26 Å, S–Sn from 2.66 to 3.30 Å, S–Sn from 2.66 to 3.41 Å, S–Sn from 2.66 to 3.53 Å and S–Sn from 2.66 to 3.58 Å. The sheet bends by 0.7 Å across the cell."}, "run_times": ["r²SCAN+rVV10 single point in our DFT code (48 atoms): 20 s on 4 vCPUs (AMD EPYC).", "r²SCAN+rVV10 rough relaxations of the search, up to eight in turn, in our DFT code, 30 runs (49 atoms): 172 to 8,790 s each on 4 vCPUs (AMD EPYC, Intel Xeon).", "relaxations with a learned potential, and not DFT (49 atoms): 13 s on one shared H100.", "relaxations with the learned potential PET-MAD, and not DFT (49 atoms): 99 s on 16 vCPUs (Intel Xeon).", "r²SCAN+rVV10 single point in our DFT code, 7 runs (100 to 101 atoms): 27 to 263 s each on 16 vCPUs (AMD EPYC, Intel Xeon).", "r²SCAN+rVV10 relaxation in our DFT code, 19 runs (101 atoms): 127 to 2,544 s each on 16 vCPUs (AMD EPYC, AMD EPYC 9755, Intel Xeon, Intel Xeon 6975P-C).", "HSE06 single point in our DFT code (100 atoms): 14 s on one H100.", "HSE06 relaxation in our DFT code, 13 runs (101 atoms): 480 to 5,807 s each on 16 vCPUs (AMD EPYC, AMD EPYC 9755, AMD EPYC 9R45, Intel Xeon, Intel Xeon Platinum 8259CL).", "r²SCAN+rVV10 search for a lower electronic state in our DFT code, 6 runs (101 atoms): 205 to 406 s each on 16 vCPUs (AMD EPYC, Intel Xeon).", "HSE06 search for a lower electronic state in our DFT code (101 atoms): 2,962 s on 16 vCPUs (AMD EPYC 9755).", "HSE06 relaxation in our DFT code, 12 runs (101 atoms): 17 to 72 s each on one H100.", "HSE06 search for a lower electronic state in our DFT code, 7 runs (101 atoms): 33 to 78 s each on one H100.", "screened hybrid single point in our DFT code (100 atoms): 29 s on one H100.", "screened hybrid single point with a search for a lower electronic state in our DFT code, 5 runs (101 atoms): 96 to 197 s each on one H100.", "rev-vdW-DF2 single point in our DFT code (100 atoms): 29 s on 16 vCPUs (AMD EPYC).", "rev-vdW-DF2 relaxation with a search for a lower electronic state in our DFT code, 5 runs (101 atoms): 209 to 974 s each on 16 vCPUs (AMD EPYC, Intel Xeon).", "r²SCAN+rVV10 spin–orbit single point in our DFT code (100 atoms): 15 s on one H200.", "r²SCAN+rVV10 spin–orbit single point with a search for a lower electronic state in our DFT code, 5 runs (101 atoms): 29 to 45 s each on one H100.", "r²SCAN+rVV10 single point in our DFT code (196 atoms): 10 s on one H200.", "r²SCAN+rVV10 relaxation in our DFT code, 5 runs (197 atoms): 36 to 74 s each on one H100."]}